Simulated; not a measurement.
{"formula": "Na6VF12", "space_group": "P-1", "property": "magnetic ground state among collinear orders", "method": {"name": "r²SCAN", "program": "dft", "known_error": "On insulators without a U in our tests, it told rightly whether a magnet has a net moment or is an antiferromagnet in 124 of 135, missed measured ordered moments by 0.4 μB on average, and gave an order to 9 of 22 that really have none. Its competing phases and elements may have used any of our builds. Put on one zero, their energies agreed within 0.13 meV per atom in nine of ten, but about one magnetic run in fifty ended in another state."}, "notes": ["The moments are spins alone, and a site's is that within a sphere whose radius is about 0.4 of its atom's shortest bond.", "A label such as F6 counts that element's sites, in the structure's order.", "Where the moments lie on non-metals, the gap in r²SCAN can be far narrower than a hybrid functional's."], "caution": "Some of these results are doubtful; see the notes after them.", "structure": {"cell": {"a": 6.2, "b": 6.212, "c": 6.924, "alpha": 74.04, "beta": 83.6, "gamma": 89.83}, "sites": [["Na", "2i", 0.1053, 0.3555, 0.383], ["Na", "2i", 0.3511, 0.6433, 0.8444], ["Na", "2i", 0.4691, 0.7451, 0.351], ["V", "1a", 0, 0, 0], ["F", "2i", 0.0167, 0.2629, 0.0566], ["F", "2i", 0.0543, 0.8669, 0.2514], ["F", "2i", 0.2361, 0.5234, 0.5998], ["F", "2i", 0.284, 0.0183, 0.9146], ["F", "2i", 0.3568, 0.5473, 0.1663], ["F", "2i", 0.4099, 0.1051, 0.4051]], "relaxed_in": "r²SCAN", "starting_structure": "a calculated one from the Alexandria database"}, "values": {"magnetic_order": "antiferromagnetic", "kind_of_order_is_decided_in_this_method": false, "net_moment_μB_per_formula_unit": 0.0, "site_moments_μB": {"F6": [0.45, -0.45], "F5": [0.04, -0.04]}, "list_of_orders": [{"order": "parallel spins", "energy_meV_per_magnetic_atom": 0}, {"order": "spins opposed in 1/3 of the F–F pairs at 2.93 Å and all at 4.76 Å", "energy_meV_per_magnetic_atom": 4.9}, {"order": "parallel spins on F with the smaller F opposed", "energy_meV_per_magnetic_atom": 9.6}, {"order": "no moments", "energy_meV_per_magnetic_atom": 64}]}, "ground_state": {"method": "r²SCAN", "program": "dft", "energy_above_hull_meV_per_atom": 56}, "notes_on_the_results": {"notes": ["By their coarse meshes of k-points, the list's energies can be several meV off.", "The crystal's relaxation began in space group R-3 with 19 atoms in the primitive cell, and didn't keep that symmetry.", "Spins are parallel out to 2.01 Å, and opposed in all of the F6–F6 pairs at 5.18 Å and in all at 5.56 Å. The spins form (1 −1 1) layers 1.4 to 2.0 Å apart, two up and two down.", "This is the lowest state found from 12 collinear starts. The list's distances and energies, per magnetic atom, are from rougher runs with fewer k-points, on the structure relaxed from parallel spins. The order that ends lowest has all at 4.76 Å opposed. With the two compared states relaxed and with the full k-points, this state lies 109 meV per magnetic atom below parallel spins. The atoms that count as magnetic here are 1/6 of the F.", "This order ends lower than any in the list, after a relaxation that strains the crystal by up to 15.1% and shifts atoms by up to 0.85 Å.", "A start with parallel spins that is relaxed from this order's structure ends level with it. So the larger difference holds a change of structure, and isn't only a coupling of the spins."]}}